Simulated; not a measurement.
{"formula": "BaMn2Bi2", "space_group": "I4/mmm", "property": "altermagnetism and spin splitting", "method": {"name": "r²SCAN+rVV10", "program": "dft", "known_error": "Its classing of a given order agreed with a second analysis for all 137 antiferromagnets in our tests, so it is as sure as the calculated order and structure."}, "notes": ["In the calculated order, spins are opposed in all of the Mn–Mn pairs at 3.17 Å and in none at 4.48 Å. The real crystal's pattern can be another.", "The values leave out spin–orbit coupling.", "The remaining notes are on the crystal's structure and ground state.", "The ground state's two gaps alone don't show whether spin–orbit coupling has inverted the bands.", "Without spin–orbit coupling, the gap in r²SCAN+rVV10 of a compound of Pb, Bi or Po can be far wider than the real one, as it is in PbTe and Bi₂Te₃.", "With spin–orbit coupling a gap in r²SCAN+rVV10 is usually too narrow, unless the bands are inverted, so it needn't be nearer the real one than the gap without.", "r²SCAN+rVV10 can choose the wrong magnetic order, or give one to a crystal that really has none."], "values": {"is_altermagnet": false, "largest_spin_moment_within_a_sphere_μB": 4.25}, "measured": ["Measured: ordered moment 3.83 μB (for Mn, at 4 K, by neutron diffraction, on a single crystal).", "Measured: ordered moment 3.83 μB (ThCr2Si2-type, single crystal, for Mn, 4 K, single-crystal neutron diffraction)."], "structure": {"cell": {"a": 4.479, "c": 14.611}, "sites": [["Ba", "2a", 0, 0, 0], ["Mn", "4d", 0, 0.5, 0.25], ["Bi", "4e", 0, 0, 0.3679]], "relaxed_in": "r²SCAN+rVV10", "starting_structure": "a calculated one from the Materials Project"}, "ground_state": {"method": "r²SCAN+rVV10", "program": "dft", "energy_above_hull_meV_per_atom": 0, "magnetic_order": "antiferromagnetic"}, "notes_on_the_results": {"notes": ["It isn't an altermagnet, since an inversion takes one spin's atoms to the other's, which makes the two spins' bands the same at every k-point. None of the orders that were searched is one."]}}